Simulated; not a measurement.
{"formula": "In6Ga3Br14", "space_group": "P3", "property": "relaxed structure and formation energy", "method": {"name": "r²SCAN+rVV10", "program": "dft"}, "notes": ["A learned potential took the relaxation's first steps, and DFT finished it. No distortion of lower symmetry was looked for, except any that an order of spins or orbitals brings, so the crystal may be unstable against one.", "The hull is built from a list of measured and predicted phases of these elements, in the same method. Most of those were relaxed by a learned potential and then loosely by DFT, which in a few left the potential's cell as it was.", "A label such as In1 counts that element's sites, in the structure's order.", "The formation energy is relative to fcc In, α-Ga and solid Br₂.", "Our list of phases has no other structure of this formula, so none was compared.", "Its gap is called direct or indirect in the zone of the magnetic cell, which is twice as large as the crystal's primitive cell and folds its bands.", "r²SCAN+rVV10 can choose the wrong magnetic order, or give one to a crystal that really has none."], "caution": "Some of these results are doubtful; see the notes after them.", "structure": {"cell": {"a": 11.712, "c": 6.312}, "sites": [["In", "3d", 0.0106, 0.4557, 0], ["In", "3d", 0.3217, 0.2062, 0.5261], ["Ga", "1a", 0, 0, 0.0899], ["Ga", "1b", "1/3", "2/3", 0.5731], ["Ga", "1c", "2/3", "1/3", 0.2645], ["Br", "1a", 0, 0, 0.7206], ["Br", "1b", "1/3", "2/3", 0.2043], ["Br", "3d", 0.0848, 0.2173, 0.2096], ["Br", "3d", 0.1974, 0.7474, 0.6943], ["Br", "3d", 0.4404, 0.2542, 0.0276], ["Br", "3d", 0.5219, 0.1063, 0.503]], "relaxed_in": "r²SCAN+rVV10", "before_relaxation": {"source": "a calculated one from the Alexandria database", "space_group": "P3", "cell": {"a": 12.176, "c": 6.494}, "sites": [["In", "3d", 0.0003, 0.4409, 0], ["In", "3d", 0.3289, 0.2212, 0.525], ["Ga", "1a", 0, 0, 0.1152], ["Ga", "1b", "1/3", "2/3", 0.5987], ["Ga", "1c", "2/3", "1/3", 0.279], ["Br", "1a", 0, 0, 0.7537], ["Br", "1b", "1/3", "2/3", 0.2379], ["Br", "3d", 0.0718, 0.2084, 0.2408], ["Br", "3d", 0.1935, 0.7342, 0.7263], ["Br", "3d", 0.4461, 0.2647, 0.0439], ["Br", "3d", 0.5172, 0.1126, 0.511]]}}, "values": {"formation_energy_eV_per_atom": -0.792, "energy_above_hull_meV_per_atom": 54, "cohesive_energy_eV_per_atom": 2.78, "band_gap_eV": 0.46, "gap_is_direct": false, "least_direct_gap_eV": 0.5, "density_g_per_cm3": 4.47, "volume_Å3_per_atom": 32.6, "magnetic_order": "antiferromagnetic", "kind_of_order_is_decided_in_this_method": true, "net_moment_μB_per_formula_unit": 0.0, "dimensions_of_bonding": 3, "is_polar": true, "nearest_neighbours_Å": {"Ga–Br": 2.33, "In–Br": 3.1}, "neighbours": {"In1 and In2": "8 Br at 3.10 to 3.60 Å", "Ga1 and Ga2": "4 Br at 2.33 to 2.35 Å [GaBr₄ tetrahedron]", "Ga3": "6 Br (3 at 2.77 and 3 at 2.78 Å) [GaBr₆ octahedron, angles 86 to 94°]", "Br1, Br2, Br3 and Br4": "1 Ga at 2.33 to 2.35 Å and 3 In at 3.46 to 3.60 Å", "Br5 and Br6": "1 Ga at 2.77 to 2.78 Å and 4 In at 3.10 to 3.40 Å"}, "shortest_distances_of_other_pairs_Å": {"In–Ga": 3.91}, "lowest_mixture_of_other_formulas": [{"formula": "InGaBr3", "space_group": "P2_1/c", "share_of_atoms": 0.652, "formation_energy_eV_per_atom": -0.829, "structure_is_from": "OQMD"}, {"formula": "In7Br9", "space_group": "Pa-3", "share_of_atoms": 0.232, "formation_energy_eV_per_atom": -0.812, "structure_is_from": "the Materials Project"}, {"formula": "InBr3", "space_group": "C2/m", "share_of_atoms": 0.116, "formation_energy_eV_per_atom": -1.007, "structure_is_from": "the Materials Project"}], "energy_above_that_mixture_meV_per_atom": 54}, "notes_on_the_results": {"notes": ["Through its 8 Br, each In shares faces with 2 In and 1 Ga, edges with 4 In and 1 Ga, and corners with 6 In and 3 Ga. Through their 4 Br, Ga1 and Ga2 each share edges with 3 In, and corners with 6 In. Through its 6 Br, Ga3 shares faces with 6 In, and corners with 6 In.", "In r²SCAN+rVV10, a gap as narrow as this crystal's is often half the real one, or less."], "on_the_method": {"known_error": "On compounds with a large volume per atom in our tests, it missed measured formation enthalpies by 0.06 eV per atom and volumes by 1.7% on average. Its competing phases and elements may have used any of our builds. Put on one zero, their energies agreed within 0.13 meV per atom in nine of ten, but about one magnetic run in fifty ended in another state."}}, "run_times": {"relaxation_and_ground_state": ["The learned potential PET-MAD, first guess at the structure, which DFT may not use (23 atoms): 17 s on 4 vCPUs (AMD EPYC).", "r²SCAN+rVV10 single point, 8 runs: from 11 s (23 atoms, 36 k-points, light settings) to 82 s (46 atoms, 24 k-points, spin-polarised, light settings) on 16 vCPUs, summing to 4.9 min.", "r²SCAN+rVV10 relaxation, 4 runs (spin-polarised): from 35 s (23 atoms, 72 k-points, 2 steps) to 3.9 min (46 atoms, 36 k-points, 6 steps) on 16 vCPUs (Intel Xeon), summing to 7.0 min.", "r²SCAN+rVV10 single point with band energies, 2 runs (46 atoms, 36 k-points, spin-polarised): 6.5 min (bands at 54 k-points) and 7.6 min (bands at 98 k-points) on 16 vCPUs (Intel Xeon).", "Together these used 6.9 vCPU-hours."]}}